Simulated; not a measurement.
{"formula": "LaAlF6", "space_group": "R-3m", "property": "band gap", "method": {"name": "HSE06, without phonons or spin–orbit coupling, but for the values that name the coupling", "program": "dft"}, "notes": ["Coordinates of k are in the reciprocal axes of the conventional cell."], "values": {"band_gap_eV": 8.68, "gap_type": "indirect", "valence_top_at": "Γ", "conduction_bottom_at": "zone-boundary point k = (0, 1, 0.5)", "least_direct_gap_eV": 8.75, "least_direct_gap_at": "Γ", "band_gap_with_spin_orbit_eV": 8.65}, "structure": {"cell": {"a": 6.92, "c": 6.666}, "sites": [["La", "3a", 0, 0, 0], ["Al", "3b", 0, 0, 0.5], ["F", "18h", 0.1183, 0.8817, 0.6652]], "relaxed_in": "r²SCAN", "starting_structure": "a calculated one from the Alexandria database"}, "ground_state": {"method": "r²SCAN", "program": "dft", "energy_above_hull_meV_per_atom": 42, "band_gap_eV": 5.82, "magnetic_order": "none"}, "notes_on_the_results": {"notes": ["The gap with spin–orbit coupling is HSE06's, less the 0.03 eV that the coupling takes from the gap in r²SCAN on this structure.", "In r²SCAN the coupling makes the gap direct."], "on_the_method": {"known_error": "In our tests on 19 halides to which it gave over 6 eV, HSE06 was 2 eV narrower than the measured gap on average."}}, "run_times": {"this_property": ["HSE06 single point with band energies, 2 runs (8 atoms, 4×4×4 k-mesh, bands at 1 k-point): 5 to 8 s each on 16 vCPUs (AMD EPYC).", "r²SCAN+SOC single point with band energies (8 atoms, 5×5×5 k-mesh, with a search for the band edges over many further k-points): 5 s on 16 vCPUs (AMD EPYC).", "Together these used 4.8 vCPU-minutes.", "Of these, the runs added for a study of the band edges with spin–orbit coupling (methods run: r²SCAN+SOC) used 80 vCPU-seconds.", "A calculation may also rest on runs that weren't added for it."]}}